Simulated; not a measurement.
{"series": "Capture at the levels of Ca_Zr in monoclinic ZrO₂", "what_changes": "the charge", "about": "These values are gathered from the members' own records, and the series may have further members that aren't given here. A pair of members is compared in the methods that have both. The methods disagree on it if two put it in opposite orders, each by more than any stated margin, and it's otherwise too close to tell if one is within that margin. Signs are counted likewise. A percentage is null where the mean size is within the margin. Agreement between methods doesn't show that they're right.", "quantities": [{"quantity": "the level above the valence band, in eV", "methods_and_checks": ["DFT, in supercells of 120 to 224 sites, with the screened hybrid HSE06, r²SCAN with 1/ε∞ of exact exchange (DD-r²SCAN), the middle-range hybrid HISS and plain r²SCAN. Each has its own band edges and its own curves, along the line between the two charges' minima. A small v is a vacancy. HSE06's levels passed their lab check, missing 55 measured ones, mostly in Si, Ge and GaN, by 0.13 eV on average (10% of the gap), while HISS's and r²SCAN's failed it. HSE06's differences within a host missed by 0.14 eV, nearly their own mean size, its only three in oxides were about 0.4 eV too shallow, and no gate oxide or silicon nitride was checked."], "members": [{"member": "(0/-1)", "note": "-1 is never the stable charge. Its own record has further notes.", "HSE06": 1.7, "DD-r²SCAN": 1.82, "HISS": 2.15, "r²SCAN": 0.73}, {"member": "(-1/-2)", "note": "-1 is never the stable charge. Its own record has further notes.", "HSE06": 0.88, "DD-r²SCAN": 1.31, "HISS": 1.45, "r²SCAN": 0.24}], "agreement": {"margin": 0.03, "all methods": {"on_each_member's_sign": {"disagree": 0}, "on_each_pair's_order": {"disagree": 0}}, "DD-r²SCAN against HSE06": {"on_each_member's_sign": {"disagree": 0}, "on_each_pair's_order": {"disagree": 0}, "mean_difference": 0.275, "mean_absolute_difference_as_percent_of_the_mean_size": 21.3, "mean_absolute_difference_in_changes_between_members_as_percent_of_their_mean_size": 37.8}, "HISS against HSE06": {"on_each_member's_sign": {"disagree": 0}, "on_each_pair's_order": {"disagree": 0}, "mean_difference": 0.51, "mean_absolute_difference_as_percent_of_the_mean_size": 39.5, "mean_absolute_difference_in_changes_between_members_as_percent_of_their_mean_size": 14.6}, "r²SCAN against HSE06": {"on_each_member's_sign": {"disagree": 0}, "on_each_pair's_order": {"disagree": 0}, "mean_difference": -0.805, "mean_absolute_difference_as_percent_of_the_mean_size": 62.4, "mean_absolute_difference_in_changes_between_members_as_percent_of_their_mean_size": 40.2}}}, {"quantity": "the mean of the two charges' relaxation energies, in eV", "methods_and_checks": ["DFT, in supercells of 120 to 224 sites, with the screened hybrid HSE06, r²SCAN with 1/ε∞ of exact exchange (DD-r²SCAN), the middle-range hybrid HISS and plain r²SCAN. Each has its own band edges and its own curves, along the line between the two charges' minima. A small v is a vacancy. These missed their lab check: 20 in HSE06, mostly in GaN, were too large by 0.17 eV on average (53% of their mean), as an offset and not a factor, though changes within a host were good to 28%."], "members": [{"member": "(0/-1)", "note": "-1 is never the stable charge. Its own record has further notes. HSE06's and HISS's rest on an extended curve.", "HSE06": 3.33, "HISS": 3.92}, {"member": "(-1/-2)", "note": "-1 is never the stable charge. Its own record has further notes. HSE06's, DD-r²SCAN's, HISS's and r²SCAN's rest on an extended curve.", "HSE06": 1.26, "DD-r²SCAN": 1.31, "HISS": 1.48}]}, {"quantity": "the classical barrier to capturing an electron, in eV, where the level is in the gap and the curves give one under 2.5", "methods_and_checks": ["DFT, in supercells of 120 to 224 sites, with the screened hybrid HSE06, r²SCAN with 1/ε∞ of exact exchange (DD-r²SCAN), the middle-range hybrid HISS and plain r²SCAN. Each has its own band edges and its own curves, along the line between the two charges' minima. A small v is a vacancy. These missed their lab check: half of 16 in HSE06 were 0.12 to 2.3 eV where the measured activation energy is under 0.09, so a high one doesn't show that the real capture is slow."], "members": [{"member": "(0/-1)", "note": "-1 is never the stable charge. Its own record has further notes. HSE06's and HISS's rest on an extended curve.", "HSE06": 0.04, "HISS": 0.05}, {"member": "(-1/-2)", "note": "-1 is never the stable charge. Its own record has further notes."}]}, {"quantity": "the classical barrier to capturing a hole, in eV, where the level is in the gap and the curves give one under 2.5", "methods_and_checks": ["DFT, in supercells of 120 to 224 sites, with the screened hybrid HSE06, r²SCAN with 1/ε∞ of exact exchange (DD-r²SCAN), the middle-range hybrid HISS and plain r²SCAN. Each has its own band edges and its own curves, along the line between the two charges' minima. A small v is a vacancy. These missed their lab check: half of 16 in HSE06 were 0.12 to 2.3 eV where the measured activation energy is under 0.09, so a high one doesn't show that the real capture is slow."], "members": [{"member": "(0/-1)", "note": "-1 is never the stable charge. Its own record has further notes."}, {"member": "(-1/-2)", "note": "-1 is never the stable charge. Its own record has further notes. HSE06's, DD-r²SCAN's, HISS's and r²SCAN's rest on an extended curve.", "HSE06": 0.02, "DD-r²SCAN": 0.0, "HISS": 0.0, "r²SCAN": 0.07}]}]}